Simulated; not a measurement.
{"formula": "NaHoP2O7", "space_group": "P2_1/c", "property": "lattice thermal conductivity", "of": {"temperature_K": 300}, "method": {"name": "the phonons' Boltzmann equation with three-phonon, four-phonon and isotope scattering, and wave-like tunnelling between branches, on forces from r²SCAN", "program": "Our DFT code, phono3py 4.13 and FourPhonon 1.3, with our own scripts for the force constants", "known_error": "In our test of r²SCAN near 300 K on 7 crystals with such strongly damped phonons, it was typically a factor of 1.4 from the measured value, and mostly too low."}, "notes": ["The crystal is taken as perfectly ordered, and any mixing of its elements on one kind of site, as in a solid solution, would usually lower the conductivity, and greatly if their masses differ widely.", "The conductivity is a mean over directions, for the perfect lattice as it is at 0 K, whether or not that survives to this temperature.", "The force constants were fitted to the forces in 70 randomly displaced supercells, with Born charges found by perturbation theory in our DFT code with r²SCAN.", "The strongest bonds set the cubic forces' share, which says little of a loosely held atom.", "The carriers' medians are weighted by the heat that each mode carries, and that of the free path needn't be the product of the other two. These medians follow whichever modes still carry the heat, so more scattering can raise them.", "Branches are counted from the lowest at each wavevector.", "The phonons' mesh has 105 wavevectors, and a listed mode's share of the heat is that of all its equivalent wavevectors together. The modes nearest Γ also stand for the longer waves that the mesh misses, so their shares, and those of the lowest frequencies, depend on the mesh. The four-phonon rates are sampled at random, so the lifetime and share of a mode that is scattered mostly that way can be far off.", "Tunnelling between branches is in the conductivity, and is left out of the shares of the heat and of the medians.", "The 4f levels of Ho, which scatter phonons and hold heat in a real crystal, are left out.", "An element's sites are numbered in the order in which the structure lists them.", "Wavevectors q are in the reciprocal axes of the conventional cell.", "Our tests of these vibrations against measurement had no crystal with a partly filled 4f shell in the core.", "The remaining notes are on the crystal's structure and ground state.", "Ho is calculated as trivalent, with its 4f electrons held in the core, so their moment and levels are left out. Its PAW file is pslibrary's, regenerated with an added f projector that was set by agreement with VASP.", "The gap in r²SCAN is usually too narrow, but the 4f levels that are left out, above all Pr's and Tb's, can really lie inside a wide gap, and make the real one narrower still."], "caution": "Some of these results are doubtful; see the notes after them.", "values": {"conductivity_W_per_m_K": 1.2, "conductivity_by_axis_W_per_m_K": {"a": 1.1, "b": 1.2, "c": 1.4}, "principal_conductivities_W_per_m_K": [1.0, 1.2, 1.4], "isotopically_pure_conductivity_W_per_m_K": 1.2, "conductivity_in_100_nm_grains_W_per_m_K": 1.1, "conductivity_by_axis_within_one_100_nm_grain_W_per_m_K": {"a": 0.97, "b": 1.1, "c": 1.2}, "frequency_below_which_heat_is_carried_in_100_nm_grains_cm-1": {"50%": 49, "90%": 260}, "percent_of_heat_by_the_lowest_three_branches_in_100_nm_grains": 55, "lattice_thermal_diffusivity_mm2_per_s": 0.61, "isochoric_heat_capacity_MJ_per_m3_K": 2.02, "heat_carriers": {"median_free_path_nm": 9.6, "median_speed_km_per_s": 2.3, "median_lifetime_ps": 4.3, "percent_of_heat_capacity_that_carries_half_the_heat": 0.69}, "frequency_below_which_heat_is_carried_cm-1": {"50%": 46, "90%": 220}, "percent_of_heat_by_frequency_cm-1": {"0 to 100": 82, "100 to 200": 8, "200 to 300": 3, "300 to 400": 1, "400 to 500": 0, "500 to 600": 3, "over 600": 4}, "percent_of_heat_by_branch": {"1": 20, "2": 20, "3": 20, "4": 5, "5": 4, "6": 2, "7 to 132": 28}, "modes_that_carry_the_most_heat": [{"branch": 3, "at": "q = (0, 0, 1/3)", "equivalent_wavevectors": 2, "frequency_cm-1": 40, "speed_km_per_s": 4.5, "lifetime_ps": 9.9, "percent_of_heat": 5.8}, {"branch": 3, "at": "q = (1/5, 0, −1/3)", "equivalent_wavevectors": 2, "frequency_cm-1": 49, "speed_km_per_s": 4.5, "lifetime_ps": 7.0, "percent_of_heat": 4.1}, {"branch": 2, "at": "q = (1/5, 0, 0)", "equivalent_wavevectors": 2, "frequency_cm-1": 17, "speed_km_per_s": 2.0, "lifetime_ps": 40, "percent_of_heat": 3.9}, {"branch": 1, "at": "q = (0, 1/7, 0)", "equivalent_wavevectors": 2, "frequency_cm-1": 21, "speed_km_per_s": 2.4, "lifetime_ps": 21, "percent_of_heat": 3.7}, {"branch": 1, "at": "q = (0, 0, 1/3)", "equivalent_wavevectors": 2, "frequency_cm-1": 21, "speed_km_per_s": 2.8, "lifetime_ps": 17, "percent_of_heat": 3.6}, {"branch": 1, "at": "q = (0, 1/7, 1/3)", "equivalent_wavevectors": 4, "frequency_cm-1": 29, "speed_km_per_s": 2.3, "lifetime_ps": 13, "percent_of_heat": 3.3}, {"branch": 2, "at": "q = (1/5, 1/7, 0)", "equivalent_wavevectors": 4, "frequency_cm-1": 37, "speed_km_per_s": 3.4, "lifetime_ps": 5.6, "percent_of_heat": 3.1}, {"branch": 2, "at": "q = (0, 1/7, 0)", "equivalent_wavevectors": 2, "frequency_cm-1": 32, "speed_km_per_s": 3.7, "lifetime_ps": 6.3, "percent_of_heat": 2.6}], "heat_capacity_weighted_anharmonic_linewidth_percent_of_frequency": 4.0, "cubic_forces_at_classical_thermal_displacements_percent_of_harmonic": 13, "four_phonon_percent_of_heat_carrying_phonons_scattering": 21, "tunnelling_percent_of_conductivity": 30}, "structure": {"cell": {"a": 8.632, "b": 5.366, "c": 13.977, "beta": 110.16}, "sites": [["Na", "4e", 0.0546, 0.2215, 0.3345], ["Ho", "4e", 0.2475, 0.2342, 0.6472], ["P", "4e", 0.189, 0.7153, 0.4775], ["P", "4e", 0.3132, 0.7444, 0.3122], ["O", "4e", 0.0295, 0.6981, 0.8968], ["O", "4e", 0.1878, 0.0642, 0.9972], ["O", "4e", 0.215, 0.5067, 0.273], ["O", "4e", 0.2162, 0.5299, 0.7553], ["O", "4e", 0.2367, 0.6348, 0.0747], ["O", "4e", 0.3315, 0.7285, 0.9301], ["O", "4e", 0.487, 0.7324, 0.3116]], "relaxed_in": "r²SCAN", "starting_structure": "a calculated one from the Materials Project"}, "ground_state": {"method": "r²SCAN", "program": "our DFT code", "energy_above_hull_meV_per_atom": 19, "magnetic_order_without_4f_moments": "none"}, "notes_on_the_results": {"notes": ["The direction of the lowest principal value lies 7° from the normal to b and c.", "The conductivity would be 24% higher without four-phonon scattering, and unchanged in the relaxation-time approximation.", "Our own correction for the longest sound waves, which phono3py's mesh samples poorly, gives 14% of the conductivity.", "The grains' walls are taken to scatter every phonon. The conductivity in grains includes 0.37 W/(m K) of tunnelling, which was calculated again with the walls' scattering added to the modes' widths. The values by axis within one grain include tunnelling.", "Tunnelling isn't calculated again for the mean values without four-phonon scattering and with one isotope of each element, but is held at 0.37 W/(m K).", "By the fitted force constants, the lowest optical mode at Γ is 50 cm⁻¹, with 43% of its kinetic energy on Ho, 37% on O (11% on O4) and 12% on P; and the lowest mode of the waves that double the cell, at q = (1/2, 0, 0), is 28 cm⁻¹, moving the atoms mostly along b, with 51% of its kinetic energy on Ho, 29% on O and 14% on P. Under 40 cm⁻¹ the fit can be off by tens of cm⁻¹, and can hide a weak instability. A mode can be low because its atoms are heavy, so these shares needn't show which atom is held most loosely.", "At 300 K its phonons are strongly damped. Heat then also shifts their frequencies, which is left out, and can change the value by a third or more.", "A separate calculation of its harmonic spectrum, by frozen waves, found no imaginary mode at its own wavevectors."]}, "run_times": {"this_property": ["Drawing of randomly displaced supercells: 7 s on 4 vCPUs (AMD EPYC).", "Our DFT code, r²SCAN single point, 74 runs: from 15 s (132 atoms, 2 k-points) to 1.8 min (220 atoms, 4 k-points) on 16 vCPUs, summing to 46 min.", "Our DFT code, r²SCAN DFPT permittivity and Born charges with their ground state (44 atoms, 18 k-points): 5.1 min on 16 vCPUs (Intel Xeon).", "phono3py and FourPhonon, phonon Boltzmann transport with three-phonon scattering and randomly sampled four-phonon processes, after a fit of force constants to given forces (44 atoms, 105 three-phonon q-points): 19 min on 16 vCPUs (AMD EPYC).", "Together these used 19 vCPU-hours."]}}